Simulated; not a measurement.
{"step": "W(N(CH3)2)* + H* → W* + HN(CH3)2*", "face": "W(110)", "about": "Part of a network of reactions for the thermal atomic layer deposition of W on itself. The slab was cut from the crystal at rev-vdW-DF2's lattice (a = 3.172 Å), and is 6.7 Å thick, with its lowest 50% of atoms held. In rev-vdW-DF2's tests of this slab with Cl, CO and an adatom, a finer k-mesh than the energies' moved an energy of adsorption by up to 0.04 eV (2.1%), a wider cell (where the site was the same) by 0.010 eV (0.5%), and more held layers by 0.02 eV (0.8%), where the percentages are of those energies' mean size.", "method": "Plane-wave PAW DFT in our DFT code. rev-vdW-DF2 made the structures and vibrations, from starts that learned potentials proposed, and r²SCAN+rVV10, optB88-vdW and RPBE are single points on those structures. optB88-vdW is close kin to rev-vdW-DF2, so their agreement shows little, and RPBE has no dispersion, so it binds large fragments too weakly. A star marks what is adsorbed. Each fragment is alone in its cell on a clean face, where a film that grows is crowded and rough. Energies are electronic, with no zero-point energy unless they say so. The slab is W64, with its lowest 32 atoms held, in a cell of 1.14 nm² by 25 Å, with a dipole correction. Its k-mesh is 3×3 for structures and 3×3 for energies, which are extrapolated from a Gaussian smearing of 0.2 eV. Each energy had a search for lower electronic states. rev-vdW-DF2's also tested for a magnet, and the other methods have spin only where it found one. Wavenumbers are with the slab held still, so by the reduced mass the stretch of a bond to one of its atoms is too low, by up to about half where that atom is much the lighter. Reactants and products are each at their lowest found, and apart, from runs that aren't among those timed here. Atoms count as bonded within 1.22 times the sum of their covalent radii plus 0.1 Å, and hollows of different stacking aren't told apart.", "search": "The learned potential PET-MAD began 18 scans and 40 guesses with the bonds half made, and refined the lowest, which it also tried at 24 other places. Another learned potential climbed from 32 copies of the lowest tops. DFT tried 1 of the lowest paths, and a lower one may exist. Moves between sites and conformers are taken to be faster than the step. One calculator jumped between all these structures, which is the likely cause of any warning on its trajectory's energy.", "known_errors": ["Against 15 barriers of small molecules on Ru, Rh, Ir and NiAl, derived from measurements (three are those of functionals that match molecular beams, one of them RPBE), the mean absolute error was 0.41 eV (46% of the mean size) in rev-vdW-DF2, 0.50 (55%) in r²SCAN+rVV10, 0.35 (39%) in optB88-vdW and 0.16 (18%) in RPBE. On average rev-vdW-DF2 put the 7 from the gas 0.56 eV (77%) too low, the 5 splittings on the surface 0.29 eV (31%) too low and the 3 recombinations 0.28 eV (22%) too high. In rev-vdW-DF2, 29 differences between them of over 0.2 eV (0.87 on average) were 58% off, and 86% had the right sign. So rev-vdW-DF2 missed our pass mark (0.2 eV and 25%, with differences under 50% off and 85% right in sign). RPBE met it. Trends between faces are barely tested. No measured case had a halogen, a precursor or a large ligand, or was on Mo or a silicide.", "In all 26 whole reactions that were checked against tabulated enthalpies (of metal halides, carbonyls and RuO₄), all four methods put the way from the gaseous precursor to the film too far uphill, by a mean 1.6 to 1.9 eV a molecule (47% to 57% of the mean size). Their spread doesn't show this error, and how it's shared among the steps is unknown.", "A random 162 steps were searched again on PET-MAD alone, about three times as hard and from another seed. In rev-vdW-DF2 its top was over 0.1 eV lower (about 14% of a typical barrier) in 24, and that much higher in 11. Only 10 of the lower ones were converged saddles that lead to the products, and those were at most 0.5 eV lower.", "As a test of the program alone, VASP made r²SCAN+rVV10 single points on the same structures for 1099 steps of smaller fragments without spin. Its barriers differed from our DFT code's by a mean 0.004 eV (0.6% of their mean size), and by at most 0.03."], "outcome": "The top is a saddle that was converged on DFT's forces, with a negative curvature along its mode. DFT relaxations from its two sides gave the structures before and after it. Those could stop at 0.05 eV/Å, so either may be a shelf and no true minimum. It's the highest point of a path of several stages, not all of which DFT followed.", "top_above_the_reactants_eV": {"rev-vdW-DF2": 1.22, "r²SCAN+rVV10": 1.3, "optB88-vdW": 1.19, "RPBE": 0.99, "range": "0.31 eV, 26% of their mean size (0.11 eV without RPBE)"}, "reaction_energy_eV": {"rev-vdW-DF2": 0.62, "r²SCAN+rVV10": 0.69, "optB88-vdW": 0.58, "RPBE": 0.43, "range": "0.26 eV, 45% of their mean size (0.11 eV without RPBE)", "signs": "agree"}, "rates": {"about": "By transition-state theory, at kT/h over the highest in free energy of the top and the two sides, with no tunnelling, diffusion or count of equivalent paths. Where two fragments meet, a constant is per site, and is to be multiplied by both coverages. The adsorbate's atoms vibrate harmonically on a rigid slab, with imaginary modes and those under 50 cm⁻¹ raised to that, which understates the entropy of what is loosely bound.", "°C": [200, 300, 400], "forward": {"rev-vdW-DF2_zero_point_change_to_the_top_eV": 0.13, "rev-vdW-DF2_prefactor_over_the_top_at_300_°C_per_s": "3.7e+13", "log10_rate_constant_per_s": {"rev-vdW-DF2": [-0.9, 1.7, 3.5], "r²SCAN+rVV10": [-1.7, 1.0, 2.9], "optB88-vdW": [-0.5, 2.0, 3.7], "RPBE": [1.6, 3.7, 5.2], "range": [3.3, 2.7, 2.3], "range_without_RPBE": [1.2, 1.0, 0.8]}}, "backward": {"rev-vdW-DF2_zero_point_change_to_the_top_eV": -0.05, "rev-vdW-DF2_prefactor_over_the_top_at_300_°C_per_s": "9.4e+12", "log10_rate_constant_per_s": {"rev-vdW-DF2": [7.0, 8.1, 8.9], "r²SCAN+rVV10": [7.0, 8.0, 8.8], "optB88-vdW": [7.0, 8.1, 8.9], "RPBE": [7.5, 8.5, 9.2], "range": [0.5, 0.5, 0.4], "range_without_RPBE": [0.0, 0.1, 0.1]}}}, "in_rev-vdW-DF2": {"apart": {"W(N(CH3)2)*": "W to 4 W; N to 1 W", "H*": "H to 3 W", "W*": "W to 4 W", "HN(CH3)2*": "N to 1 W"}, "along_the_path": {"before": {"eV_against_the_top_on_the_structures_mesh": -0.72, "parting_W1–N6_Å": 2.28, "forming_N6–H11_Å": 1.03, "bonded": "W to 4 W"}, "top": {"eV_against_the_top_on_the_structures_mesh": 0.0, "parting_W1–N6_Å": 2.8, "forming_N6–H11_Å": 1.04, "bonded": "W to 4 W"}, "after": {"eV_against_the_top_on_the_structures_mesh": -0.21, "parting_W1–N6_Å": 3.31, "forming_N6–H11_Å": 1.03, "bonded": "W to 4 W; N to 1 W"}}, "at_the_top": {"bonds_to_the_slab_Å": {"W1–W(s)": [2.45, 2.45, 2.76, 2.77]}, "own_bonds_Å": {"C2–N6": 1.48, "N6–C7": 1.48}, "bader_charge_e": -0.11, "bader_charges_e": {"W1": -0.09, "C2": 0.3, "N6": -1.03, "C7": 0.3}, "work_function_eV": {"clean": 5.02, "with_it": 3.88}, "d_band_centre_of_the_bonded_atoms_when_clean_eV": 0.0, "largest_move_of_a_slab_atom_Å": 0.18, "wavenumbers_cm-1": "159i 54 59 71 98 117 145 178 188 221 254 401 828 935 988 1041 1108 1154 1206 1373 1391 1401 1410 1429 1439 1445 2891 2893 2946 2950 2999 3004 3109", "structure_Å": "W1 0.00 0.00 1.81; C2 -1.30 2.44 3.61; H3 -1.00 3.29 2.99; H4 -1.85 2.80 4.50; H5 -0.39 1.92 3.96; N6 -2.13 1.52 2.81; C7 -2.74 0.44 3.61; H8 -1.96 -0.26 3.96; H9 -3.26 0.85 4.50; H10 -3.45 -0.11 2.99; H11 -2.89 2.07 2.37; W(s) -1.82 1.29 0.17; W(s) -0.96 -1.33 -0.01; W(s) 0.93 1.35 -0.01; W(s) 1.79 -1.27 0.12"}}, "run_times": ["a search for a fragment's poses with the learned potential PET-MAD (74 atoms): 270 s on 16 vCPUs (AMD EPYC).", "a search for a step's saddles with the learned potential PET-MAD (75 atoms): 1,235 s on 16 vCPUs (AMD EPYC).", "rev-vdW-DF2 search for a saddle and its ends in our DFT code, with the learned potential PET-MAD choosing the steps (75 atoms): 1,259 s on 16 vCPUs (AMD EPYC).", "rev-vdW-DF2 relaxation of a slab in our DFT code (64 atoms): 78 s on 16 vCPUs (Intel Xeon).", "rev-vdW-DF2 single point on a slab in our DFT code, with a search for lower electronic states, 3 runs (64 to 75 atoms): 122 to 430 s each on 16 vCPUs (AMD EPYC, Intel Xeon).", "r²SCAN+rVV10 single point on a slab in our DFT code, with a search for lower electronic states, 2 runs (64 to 75 atoms): 151 to 191 s each on 16 vCPUs (AMD EPYC).", "optB88-vdW single point on a slab in our DFT code, with a search for lower electronic states, 2 runs (64 to 75 atoms): 45 to 185 s each on 16 vCPUs (AMD EPYC, Intel Xeon).", "RPBE single point on a slab in our DFT code, with a search for lower electronic states, 2 runs (64 to 75 atoms): 29 to 168 s each on 16 vCPUs (AMD EPYC, Intel Xeon).", "searches for saddles and their ends with a learned potential, and not DFT (75 atoms): 26 s on one shared H100.", "rev-vdW-DF2 force constants of an adsorbate by finite differences in our DFT code, 2 runs (75 atoms): 1,109 to 1,795 s each on 16 vCPUs (AMD EPYC, Intel Xeon)."]}